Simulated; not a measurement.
{"property": "core-level binding energies and their shifts (XPS)", "surface": "dried amorphous SiO₂, with strained, exposed Si and 1.4 free OH per nm²", "species": "AlCl3 (aluminium trichloride), adsorbed whole. Its Al is bonded to 1 O of the surface.", "structure_from": "r²SCAN+rVV10 in our DFT code relaxed it, after a search with a learned potential. It's the lowest structure found in which the adsorbate stays whole, but the search also met a lower product of a reaction. In that functional it lies at -1.60 eV from the clean slab and the free adsorbate.", "series": ["Core levels after adsorption of the methylaluminium chlorides on dried amorphous SiO₂, with strained, exposed Si and 1.4 free OH per nm², changing the number of Cl", "Core levels after adsorption of compounds of Al on dried amorphous SiO₂, with strained, exposed Si and 1.4 free OH per nm², changing the ligands", "Core levels after adsorption of AlCl3 on amorphous SiO₂, changing how the surface is ended"], "slab": "The slab was cut from a glass that the learned potential PET-MAD-S 1.6 quenched from the melt, and that r²SCAN+rVV10 relaxed to zero stress. Its lower part is held, and the cut bonds there are capped with H or OH. That potential chose which silanols to condense, and annealed the top, and r²SCAN+rVV10 then chose among several forms. Here its cell has 58 O, 29 Si, 8 H, Al and 3 Cl in all, on 1.45 nm², which makes 0.69 of the added species per nm². This is one patch of 1.5 nm² of one glass, whose sites differ from each other and from other patches'. It has strained small rings, and hollows about 5 Å deep. Its two silanols are a vicinal pair, with no hydrogen bond. One top Si is strongly flattened, and may be unusually reactive. The clean face is metastable, as a rearranged form of a slab of 95 atoms lies about 2.4 eV lower in r²SCAN+rVV10.", "definition": "A binding energy is the energy that takes one electron out of that atom's core shell, with the other electrons relaxed and the nuclei held, as in the main line of an X-ray photoelectron spectrum (XPS). It counts from the clean face's vacuum level, with the substrate's own lines held where they are on the clean face, as spectra are aligned in practice. A measured spectrum counts from the sample's Fermi level, and so lies several eV lower, so it's the distances between the lines here, the substrate's included, that compare with one. A shift is this line less the other, so that a positive one is a higher binding energy. Its initial-state part is the change in the depth of the shell's Kohn–Sham level without a hole, and its final-state part is the rest, which is negative where the hole is better screened. Satellites, multiplets and vibrations are left out.", "method": "Plane-wave PAW DFT in VASP 6.6.1, in r²SCAN, HSE06 and PBEsol, all on that one structure, with a cutoff of 450 eV, real-space projectors, Gaussian smearing of 0.05 eV, the Γ point, and the Coulomb kernel cut off across the vacuum. The PAW files are O, Si_GW, H, Al_GW and Cl_GW. Each energy is the difference of two self-consistent total energies, with and without the hole (ΔSCF). The hole is spherical and has no spin, and the rest of the core is frozen. The runs have no spin. The electron leaves the slab. Our own classical correction turns the thin slab, with a hole in every cell, into a thick solid with one hole. It treats the hole as a charge in a layered dielectric (after Komsa and Pasquarello, Phys. Rev. Lett. 110, 095505, 2013), whose permittivity is the slab's own answer to a field in r²SCAN. With a hole the bands' fillings are held, with few or no empty bands, so VASP's warnings of too few bands and of their order are expected. The energy is minimised until a step gains under 3 meV, or for at most 16 steps (twice, if those still gain over 30), in PBEsol from the ground state's orbitals, and then in each other functional from the last one's. That aims at the state which grows out of the ground state, though where the hole pulls an empty level down, electrons can drift into it. Charges are Bader's, from critic2, and count the hole's own. They're only a rough guide to a shift, since a hole makes its atom's basin swell, and the border between two atoms of one element moves easily. So a species' gain of Bader electrons overstates what the hole draws from the slab, most of all where its atom is bonded to the surface. A bond here is a distance within about 0.4 Å of the sum of two covalent radii.", "scale": "The calculation gives only differences, so each functional is made to match one measured line of each element, which no shift depends on: Al 2p3/2 at 72.7 eV from the Fermi level in aluminium (as given by Preobrajenski et al., 2021), with HSE06 made to match r²SCAN on AlCl3 gas instead; Cl 2p3/2 at 207.39 eV in HCl gas (as given by Beach, 1985); O 1s at 539.9 eV in H2O gas (as given by Ozaki et al., 2016); Si 2p3/2 at 107.1 eV in SiH4 gas (our estimate from the 107.3 eV that Ozaki et al., 2016 give for Si 2p, which we take for the doublet's centre). ", "known_errors": "Our lab check was on OH, water and small molecules on oxides, half of them on TiO₂. r²SCAN missed 14 measured shifts between two lines of one element in one sample by 0.30 eV on average, or 11% of their mean size (HSE06 by 0.31 eV and PBEsol by 0.29 eV), and by 1.1 at most, and had the right sign in 14 of the 14 of 0.2 eV or more. It missed 4 distances between lines of unlike elements by 0.34 eV on average, or 0.16% (HSE06 by 0.26 eV and PBEsol by 0.53 eV), and by 0.5 at most. That met our own marks. It had no case like this one, with such a species on this sort of substrate, so these values' errors may be larger. The scale of Al is set in a metallic crystal, and carries over to other materials less well. On such scales r²SCAN's binding energies of gases were off from measurements by -0.1 to +0.1 eV for Sn, -1.2 to -0.3 eV for Ti, -1.1 to -0.3 eV for Cr, +0.3 to +0.4 eV for Fe and +0.2 to +0.9 eV for Co (at most 0.3%), and no other element was tested. A distance between such a line and another element's has that error too, and shifts between like compounds should be surer. On the molecules by which we chose the PAW files, r²SCAN's shifts differed on average from those of all-electron PySCF, whose whole core relaxes, by 0.15 eV for Al (6%; 6 molecules; 0.09 eV in the final-state part alone), 0.09 eV for Cl (3%; 7 molecules; 0.03 eV in the final-state part alone), 0.03 eV for O (2%; 8 molecules; 0.05 eV in the final-state part alone) and 0.18 eV for Si (7%; 6 molecules; 0.11 eV in the final-state part alone). In tests on a few insulators and semiconductors, a line moved by 0.03 eV on average and 0.16 at most with the holes twice as far apart, at the same coverage (21 holes, in PBEsol); by 0.03 eV on average and 0.10 at most with a thicker slab (9 holes, in PBEsol); by 0.01 eV on average and 0.08 at most with a finer k-mesh (15 holes, in PBEsol); by 0.03 eV on average and 0.13 at most with a cutoff of 600 eV and exact projectors (9 holes, in r²SCAN). Between our thin slabs of one compound, the distance of the substrate's own lines from each other varies by up to about 0.4 eV (0.7 in SrTiO₃). No shift of a surface species from a free molecule was checked against measurements, and such a one also has the error of the face's vacuum level. The lines are for this coverage, and include the field of the species in the other cells. In three PBEsol tests outside metals, a quarter of the coverage moved a line by 0.14 to 0.37 eV, or 14 to 27% of the species' change to the vacuum level. A line also depends on its structure: bonds 0.02 Å shorter moved one molecule's Hf 4f by 0.22 eV.", "substrate": {"about": "Its own lines are of a hole on one atom near the clean slab's middle, which is only 5 Å under its outermost atoms, moved by their initial-state shifts to the mean of that element's atoms there.", "binding_energy_eV": {"Si 2p3/2": {"r²SCAN": 108.81, "HSE06": 108.85, "PBEsol": 108.57}, "O 1s": {"r²SCAN": 538.17, "HSE06": 538.16, "PBEsol": 538.18}}, "standard_deviation_of_those_atoms'_levels_in_r²SCAN_eV": {"Si": 0.18, "O": 0.16}, "electronic_permittivity_in_the_slab's_middle_in_r²SCAN": 2.3, "change_of_the_vacuum_level_from_the_clean_face's_in_r²SCAN_eV": 0.4}, "lines": [{"line": "Al 2p3/2", "atom": "Al1", "which_is": "Al in AlCl3, bonded to 3 Cl, and to O of the surface", "atoms_like_it_with_itself": 1, "bond_lengths_ang": {"Cl": [2.1, 2.11, 2.12], "surface O": [1.91]}, "height_over_the_clean_face's_outermost_heavy_atom_ang": 0.3, "binding_energy_eV": {"r²SCAN": 80.85, "HSE06": 80.81, "PBEsol": 80.57}, "shifts": [{"from": "free AlCl3's Al bonded to 3 Cl", "eV": {"r²SCAN": -1.79, "HSE06": -1.83, "PBEsol": -1.84}, "initial-state_part_in_r²SCAN_eV": -1.02, "final-state_part_in_r²SCAN_eV": -0.77}], "in_r²SCAN": {"bader_charge_without_and_with_the_hole_e": [2.41, 2.63], "species'_gain_of_bader_electrons_with_the_hole": 0.12, "correction_for_the_hole's_images_already_included_eV": 2.37}}, {"line": "Cl 2p3/2", "atom": "Cl2", "which_is": "Cl in AlCl3, bonded to Al", "atoms_like_it_with_itself": 3, "bond_lengths_ang": {"Al": [2.11]}, "height_over_the_clean_face's_outermost_heavy_atom_ang": -1.4, "binding_energy_eV": {"r²SCAN": 204.54, "HSE06": 204.52, "PBEsol": 204.52}, "shifts": [{"from": "free AlCl3's Cl bonded to Al", "eV": {"r²SCAN": -1.89, "HSE06": -1.91, "PBEsol": -1.93}, "initial-state_part_in_r²SCAN_eV": -0.97, "final-state_part_in_r²SCAN_eV": -0.92}], "in_r²SCAN": {"bader_charge_without_and_with_the_hole_e": [-0.8, 0.02], "species'_gain_of_bader_electrons_with_the_hole": 0.07, "range_of_the_like_atoms'_initial-state_shifts_from_this_one_eV": [-0.15, 0.08], "correction_for_the_hole's_images_already_included_eV": 2.25}}, {"line": "O 1s", "atom": "O3", "which_is": "surface O bonded to H and Si, and to Al of the species", "atoms_like_it_with_itself": 1, "bond_lengths_ang": {"H": [0.97], "Si": [1.69], "species Al": [1.91]}, "height_over_the_clean_face's_outermost_heavy_atom_ang": -0.3, "binding_energy_eV": {"r²SCAN": 540.44, "HSE06": 540.42, "PBEsol": 540.31}, "shifts": [{"from": "the substrate's own line", "eV": {"r²SCAN": 2.27, "HSE06": 2.26, "PBEsol": 2.14}, "initial-state_part_in_r²SCAN_eV": 1.85, "final-state_part_in_r²SCAN_eV": 0.42}], "in_r²SCAN": {"bader_charge_without_and_with_the_hole_e": [-1.53, null], "correction_for_the_hole's_images_already_included_eV": 2.29}}], "agreement_of_the_functionals": {"shifts_whose_sign_they_agree_on": 3, "shifts_whose_sign_they_disagree_on": 0, "their_mean_span": "0.07 eV, or 4% of the shifts' mean size"}, "clean_face's_top_atoms'_binding_energies_in_r²SCAN_eV": ["O bonded to H and Si, 0.3 Å deep: 538.64", "O bonded to 2 Si, 1.6 Å deep: 537.91"], "structure": {"about": "In Å, with z along the outward normal. The atoms with lines are numbered, and the rest of the species and the slab's nearest atoms follow.", "cell_ang": [[12.048, 0.0, 0.0], [-0.184, 12.041, 0.0], [0.0, 0.0, 22.0]], "atoms": ["Al1 0.00 0.00 0.00", "Cl2 -0.79 -0.98 -1.70", "O3 1.76 0.47 -0.57", "Cl -0.66 1.98 0.35", "Cl 0.23 -1.23 1.69", "H 1.90 1.42 -0.53", "Si 2.83 -0.48 -1.46", "O 2.40 -1.95 -0.91", "O 4.30 0.08 -1.06", "O 2.58 -0.20 -3.03", "O -3.06 3.48 -1.31", "O 0.95 1.76 -3.64", "O -3.72 -1.49 -3.49", "O -1.41 1.01 -4.51", "O -0.66 5.06 -1.31", "O 1.72 -3.14 -2.98"]}, "run_times": ["the ground state of a slab in VASP, in PBEsol and then r²SCAN and then HSE06, with its answer to a field (99 atoms): 820 s on 16 vCPUs (AMD EPYC).", "a core hole of a slab in VASP, in PBEsol and then r²SCAN and then HSE06, 3 runs (99 atoms): 446 to 616 s each on 16 vCPUs (AMD EPYC, Intel Xeon)."]}